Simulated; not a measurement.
{"series": "Responses to fields and strains: HfO2 with n Ce on cation sites, in a cell of 32 formula units, with the dopants in quasi-random arrangement 3, stress-free", "what_changes": "the number n", "about": "These values are gathered from the members' own records, and the series may have further members that aren't given here. A pair of members is compared in the methods that have both. The methods disagree on it if two put it in opposite orders, each by more than any stated margin, and it's otherwise too close to tell if one is within that margin. Signs are counted likewise. A percentage is null where the mean size is within the margin. Agreement between methods doesn't show that they're right.", "quantities": [{"quantity": "the polar phase's mean static permittivity", "methods_and_checks": ["DFT, for one domain at 0 K, from structures that the learned potential PET-MAD proposed. Each functional has its own relaxations. Against measurements, the static permittivity of stress-free cells in r²SCAN+rVV10 had errors of −31 to +145% (8 values) in HfO2 and its alloys and −11 to +27% (6 values) in ZrO2 and its alloys."], "members": [{"member": "n = 0 (Hf32O64)", "r²SCAN+rVV10": 20.9, "r²SCAN": 21.6, "PBEsol": 22.3, "LDA": 21.1, "HSE06": 20.8}, {"member": "n = 2 (Hf30Ce2O64)", "r²SCAN+rVV10": 22.1, "r²SCAN": 22.9, "PBEsol": 23.6, "LDA": 22.4, "HSE06": 22.0}, {"member": "n = 4 (Hf28Ce4O64)", "r²SCAN+rVV10": 23.7, "r²SCAN": 24.4, "PBEsol": 25.2, "LDA": 24.1, "HSE06": 23.4}], "agreement": {"margin": 0.2, "all methods": {"on_each_member's_sign": {"agree": 3, "disagree": 0}, "on_each_pair's_order": {"agree": 3, "disagree": 0}}, "r²SCAN against r²SCAN+rVV10": {"on_each_member's_sign": {"agree": 3, "disagree": 0}, "on_each_pair's_order": {"agree": 3, "disagree": 0}, "mean_difference": 0.733, "mean_absolute_difference_as_percent_of_the_mean_size": 3.3, "mean_absolute_difference_in_changes_between_members_as_percent_of_their_mean_size": 3.6}, "PBEsol against r²SCAN+rVV10": {"on_each_member's_sign": {"agree": 3, "disagree": 0}, "on_each_pair's_order": {"agree": 3, "disagree": 0}, "mean_difference": 1.47, "mean_absolute_difference_as_percent_of_the_mean_size": 6.6, "mean_absolute_difference_in_changes_between_members_as_percent_of_their_mean_size": 3.6}, "LDA against r²SCAN+rVV10": {"on_each_member's_sign": {"agree": 3, "disagree": 0}, "on_each_pair's_order": {"agree": 3, "disagree": 0}, "mean_difference": 0.3, "mean_absolute_difference_as_percent_of_the_mean_size": 1.3, "mean_absolute_difference_in_changes_between_members_as_percent_of_their_mean_size": 7.1}, "HSE06 against r²SCAN+rVV10": {"on_each_member's_sign": {"agree": 3, "disagree": 0}, "on_each_pair's_order": {"agree": 3, "disagree": 0}, "mean_difference": -0.167, "mean_absolute_difference_as_percent_of_the_mean_size": 0.7, "mean_absolute_difference_in_changes_between_members_as_percent_of_their_mean_size": 7.1}}}, {"quantity": "the polar phase's e33, in C/m²", "methods_and_checks": ["DFT, for one domain at 0 K, from structures that the learned potential PET-MAD proposed. Each functional has its own relaxations. Signs are for an axis along the polarisation, as counted from the fluorite structure. This quantity wasn't checked against measurements in HfO2 or ZrO2."], "members": [{"member": "n = 0 (Hf32O64)", "r²SCAN+rVV10": -1.4, "r²SCAN": -1.27, "PBEsol": -1.34, "LDA": -1.47, "HSE06": -1.3}, {"member": "n = 2 (Hf30Ce2O64)", "r²SCAN+rVV10": -1.5, "r²SCAN": -1.35, "PBEsol": -1.42, "LDA": -1.58, "HSE06": -1.36}, {"member": "n = 4 (Hf28Ce4O64)", "r²SCAN+rVV10": -1.64, "r²SCAN": -1.46, "PBEsol": -1.53, "LDA": -1.72, "HSE06": -1.45}], "agreement": {"margin": 0.015, "all methods": {"on_each_member's_sign": {"agree": 3, "disagree": 0}, "on_each_pair's_order": {"agree": 3, "disagree": 0}}, "r²SCAN against r²SCAN+rVV10": {"on_each_member's_sign": {"agree": 3, "disagree": 0}, "on_each_pair's_order": {"agree": 3, "disagree": 0}, "mean_difference": 0.153, "mean_absolute_difference_as_percent_of_the_mean_size": 10.1, "mean_absolute_difference_in_changes_between_members_as_percent_of_their_mean_size": 20.8}, "PBEsol against r²SCAN+rVV10": {"on_each_member's_sign": {"agree": 3, "disagree": 0}, "on_each_pair's_order": {"agree": 3, "disagree": 0}, "mean_difference": 0.0833, "mean_absolute_difference_as_percent_of_the_mean_size": 5.5, "mean_absolute_difference_in_changes_between_members_as_percent_of_their_mean_size": 20.8}, "LDA against r²SCAN+rVV10": {"on_each_member's_sign": {"agree": 3, "disagree": 0}, "on_each_pair's_order": {"agree": 3, "disagree": 0}, "mean_difference": -0.0767, "mean_absolute_difference_as_percent_of_the_mean_size": 5.1, "mean_absolute_difference_in_changes_between_members_as_percent_of_their_mean_size": 4.2}, "HSE06 against r²SCAN+rVV10": {"on_each_member's_sign": {"agree": 3, "disagree": 0}, "on_each_pair's_order": {"agree": 3, "disagree": 0}, "mean_difference": 0.143, "mean_absolute_difference_as_percent_of_the_mean_size": 9.5, "mean_absolute_difference_in_changes_between_members_as_percent_of_their_mean_size": 37.5}}}, {"quantity": "the polar phase's d33 with its plane clamped, in pm/V", "methods_and_checks": ["DFT, for one domain at 0 K, from structures that the learned potential PET-MAD proposed. Each functional has its own relaxations. Signs are for an axis along the polarisation, as counted from the fluorite structure. This quantity wasn't checked against measurements in HfO2 or ZrO2."], "members": [{"member": "n = 0 (Hf32O64)", "r²SCAN+rVV10": -3.42, "r²SCAN": -3.1, "PBEsol": -3.42, "LDA": -3.64, "HSE06": -3.11}, {"member": "n = 2 (Hf30Ce2O64)", "r²SCAN+rVV10": -3.79, "r²SCAN": -3.39, "PBEsol": -3.74, "LDA": -4.01, "HSE06": -3.34}, {"member": "n = 4 (Hf28Ce4O64)", "r²SCAN+rVV10": -4.26, "r²SCAN": -3.76, "PBEsol": -4.12, "LDA": -4.44, "HSE06": -3.63}], "agreement": {"margin": 0.05, "all methods": {"on_each_member's_sign": {"agree": 3, "disagree": 0}, "on_each_pair's_order": {"agree": 3, "disagree": 0}}, "r²SCAN against r²SCAN+rVV10": {"on_each_member's_sign": {"agree": 3, "disagree": 0}, "on_each_pair's_order": {"agree": 3, "disagree": 0}, "mean_difference": 0.407, "mean_absolute_difference_as_percent_of_the_mean_size": 10.6, "mean_absolute_difference_in_changes_between_members_as_percent_of_their_mean_size": 21.4}, "PBEsol against r²SCAN+rVV10": {"on_each_member's_sign": {"agree": 3, "disagree": 0}, "on_each_pair's_order": {"agree": 3, "disagree": 0}, "mean_difference": 0.0633, "mean_absolute_difference_as_percent_of_the_mean_size": 1.7, "mean_absolute_difference_in_changes_between_members_as_percent_of_their_mean_size": 16.7}, "LDA against r²SCAN+rVV10": {"on_each_member's_sign": {"agree": 3, "disagree": 0}, "on_each_pair's_order": {"agree": 3, "disagree": 0}, "mean_difference": -0.207, "mean_absolute_difference_as_percent_of_the_mean_size": 5.4, "mean_absolute_difference_in_changes_between_members_as_percent_of_their_mean_size": 4.8}, "HSE06 against r²SCAN+rVV10": {"on_each_member's_sign": {"agree": 3, "disagree": 0}, "on_each_pair's_order": {"agree": 3, "disagree": 0}, "mean_difference": 0.463, "mean_absolute_difference_as_percent_of_the_mean_size": 12.1, "mean_absolute_difference_in_changes_between_members_as_percent_of_their_mean_size": 38.1}}}, {"quantity": "the tetragonal phase's mean static permittivity", "methods_and_checks": ["DFT, for one domain at 0 K, from structures that the learned potential PET-MAD proposed. Each functional has its own relaxations. Against measurements, the static permittivity of stress-free cells in r²SCAN+rVV10 had errors of −31 to +145% (8 values) in HfO2 and its alloys and −11 to +27% (6 values) in ZrO2 and its alloys."], "members": [{"member": "n = 0 (Hf32O64)", "r²SCAN+rVV10": 79.6, "r²SCAN": 122.1, "PBEsol": 85.4, "LDA": 56.2, "HSE06": 81.3}, {"member": "n = 2 (Hf30Ce2O64)", "r²SCAN+rVV10": 73.6, "r²SCAN": 118.7, "PBEsol": 76.0, "LDA": 50.8, "HSE06": 79.0}, {"member": "n = 4 (Hf28Ce4O64)", "note": "In every method the tetragonal cell has distorted with the cell's own period, and only 18 to 43% of the Hf and Zr that could have eight bonds keep them. That can halve its permittivity. In r²SCAN+rVV10 the tetragonal cell would deform if it were wholly free, so its permittivity is only that of a held cell. The other methods weren't tested for that.", "PBEsol": 41.5, "LDA": 33.8, "HSE06": 26.7}]}, {"quantity": "the monoclinic phase's mean static permittivity", "methods_and_checks": ["DFT, for one domain at 0 K, from structures that the learned potential PET-MAD proposed. Each functional has its own relaxations. Against measurements, the static permittivity of stress-free cells in r²SCAN+rVV10 had errors of −31 to +145% (8 values) in HfO2 and its alloys and −11 to +27% (6 values) in ZrO2 and its alloys."], "members": [{"member": "n = 0 (Hf32O64)", "r²SCAN+rVV10": 17.3, "r²SCAN": 17.6, "PBEsol": 18.2, "LDA": 17.5, "HSE06": 17.0}, {"member": "n = 2 (Hf30Ce2O64)", "r²SCAN+rVV10": 18.2, "r²SCAN": 18.6, "PBEsol": 19.1, "LDA": 18.3, "HSE06": 17.8}, {"member": "n = 4 (Hf28Ce4O64)", "r²SCAN+rVV10": 19.1, "r²SCAN": 19.6, "PBEsol": 20.1, "LDA": 19.2, "HSE06": 18.7}], "agreement": {"margin": 0.2, "all methods": {"on_each_member's_sign": {"agree": 3, "disagree": 0}, "on_each_pair's_order": {"agree": 3, "disagree": 0}}, "r²SCAN against r²SCAN+rVV10": {"on_each_member's_sign": {"agree": 3, "disagree": 0}, "on_each_pair's_order": {"agree": 3, "disagree": 0}, "mean_difference": 0.4, "mean_absolute_difference_as_percent_of_the_mean_size": 2.2, "mean_absolute_difference_in_changes_between_members_as_percent_of_their_mean_size": 11.1}, "PBEsol against r²SCAN+rVV10": {"on_each_member's_sign": {"agree": 3, "disagree": 0}, "on_each_pair's_order": {"agree": 3, "disagree": 0}, "mean_difference": 0.933, "mean_absolute_difference_as_percent_of_the_mean_size": 5.1, "mean_absolute_difference_in_changes_between_members_as_percent_of_their_mean_size": 5.6}, "LDA against r²SCAN+rVV10": {"on_each_member's_sign": {"agree": 3, "disagree": 0}, "on_each_pair's_order": {"agree": 3, "disagree": 0}, "mean_difference": 0.133, "mean_absolute_difference_as_percent_of_the_mean_size": 0.7, "mean_absolute_difference_in_changes_between_members_as_percent_of_their_mean_size": 5.6}, "HSE06 against r²SCAN+rVV10": {"on_each_member's_sign": {"agree": 3, "disagree": 0}, "on_each_pair's_order": {"agree": 3, "disagree": 0}, "mean_difference": -0.367, "mean_absolute_difference_as_percent_of_the_mean_size": 2.0, "mean_absolute_difference_in_changes_between_members_as_percent_of_their_mean_size": 5.6}}}]}